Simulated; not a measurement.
{"formula": "Pb2ZrTiO6", "space_group": "P4mm", "property": "lattice thermal conductivity", "of": {"temperature_K": 600}, "method": {"name": "the phonons' Boltzmann equation with three-phonon, four-phonon and isotope scattering, and wave-like tunnelling between branches, on forces from r²SCAN", "program": "The DFT code, phono3py 4.13 and FourPhonon 1.3, with our own scripts for the force constants", "known_error": "In our tests near 300 K, some in PBEsol, crystals that were too anharmonic for this method or had imaginary modes came out at 0.3 to 4 times the measured value."}, "notes": ["Zr and Ti are ordered here on sites with like surroundings, over which a real sample may mix them at random. The conductivity is the ordered model's. Scattering by disorder is left out, so the disordered alloy's may be several times lower, above all where it mixes unlike masses.", "Wavevectors q are in the reciprocal axes of the conventional cell.", "The vibrations are calculated without spin–orbit coupling, which can shift them with such heavy atoms.", "The remaining notes are on the crystal's structure and ground state.", "The gap in r²SCAN is typically 20 to 30% too narrow, by our tests.", "With spin–orbit coupling a gap in r²SCAN is usually too narrow, so it needn't be nearer the real one than the gap without."], "caution": "Some of these results are doubtful; see the notes after them.", "structure": {"cell": {"a": 5.646, "c": 4.325}, "sites": [["Pb", "2c", 0.5, 0, 0], ["Zr", "1a", 0, 0, 0.4383], ["Ti", "1b", 0.5, 0.5, 0.4484], ["O", "1a", 0, 0, 0.8945], ["O", "1b", 0.5, 0.5, 0.8512], ["O", "4d", 0.2583, 0.2583, 0.3533]], "relaxed_in": "r²SCAN", "starting_structure": "a calculated one from the Materials Project"}, "values": {"conductivity_W_per_m_K": null}, "ground_state": {"method": "r²SCAN", "program": "dft", "energy_above_hull_meV_per_atom": 21, "magnetic_order": "none"}, "notes_on_the_results": {"notes": ["The conductivity isn't settled, since at 600 K the calculated widths of its phonons are on average 23.7% of their frequencies, counting none as over 100%, and we trust this perturbation theory only up to 8%. Without four-phonon scattering, whose calculated rates are unsure once they are so high, the mean width would be 14.5%. The fitted force constants give no imaginary phonon.", "The solution itself came to 1.15 W/(m K), as a mean over directions. That and the figures below may be far off, and count as no values. In our tests, crystals that were too anharmonic mostly came out at 0.4 to 0.9 times their measured conductivities, but CuI at 4 times. The force constants were fitted to the forces in 128 randomly displaced supercells, with Born charges found by perturbation theory with r²SCAN.", "By direction, the solution came to 1.24 W/(m K) in the plane of a and b, and 0.96 along c.", "The heat capacity is 2.84 MJ/(m³ K). In displacements as large as classical thermal motion's, the cubic forces are 22% of the harmonic ones. The strongest bonds set that figure, which says little of a loosely held atom. Over all the modes, most of which carry little heat, the phonons' widths are on average 23.7% of their frequencies, and would be 14.5% without four-phonon scattering. Four-phonon collisions make 36% of the scattering of those that carry the heat.", "Half of the heat is carried by phonons below 181 cm⁻¹, and nine tenths below 645, in a spectrum that reaches 853. Half is carried by free paths of over 0.37 nm, in modes that hold 11% of the heat capacity. Half is carried by phonons that are faster than 2.5 km/s, and half by those that live longer than 0.15 ps. These medians follow whichever modes still carry the heat, so more scattering can raise them.", "By frequency, in steps of 100 cm⁻¹ from zero, the shares of the heat are 34, 21, 13, 10, 7, 2, 4 and 5%, with 2% above 800. By branch, counted from the lowest at each wavevector, the first 6 carry 5, 10, 8, 3, 4 and 2%, and the other 24 together 67%.", "These are the 8 modes with the largest shares of the heat on this mesh of 891 wavevectors, each with its number of equivalent wavevectors, its frequency, speed and lifetime, and their joint share: branch 2 at q = (1/9, 0, 0), ×4, 18 cm⁻¹, 2.8 km/s, 7.3 ps, 3.5%; branch 3 at q = (0, 0, 1/11), ×2, 31 cm⁻¹, 4.3 km/s, 4.4 ps, 2.7%; branch 1 at q = (1/9, 1/9, 1/11), ×8, 19 cm⁻¹, 3.3 km/s, 2.1 ps, 2.3%; branch 2 at q = (1/9, 1/9, 0), ×4, 26 cm⁻¹, 2.8 km/s, 4.0 ps, 1.6%; branch 3 at q = (1/9, 0, 0), ×4, 35 cm⁻¹, 4.8 km/s, 0.89 ps, 1.2%; branch 1 at q = (1/9, 0, 1/11), ×8, 12 cm⁻¹, 2.7 km/s, 1.4 ps, 1.2%; branch 2 at q = (2/9, 1/9, 1/11), ×16, 36 cm⁻¹, 2.8 km/s, 0.67 ps, 0.9%; branch 4 at q = (1/9, 1/9, 0), ×4, 46 cm⁻¹, 3.9 km/s, 1.0 ps, 0.8%. The modes nearest Γ also stand for the longer waves that the mesh misses, so their shares, and those of the lowest frequencies, depend on the mesh. The four-phonon rates are sampled at random, so the lifetime and share of a mode that is scattered mostly that way can be far off.", "It would be 32% higher without four-phonon scattering, the same with one isotope of each element, and the same by relaxation times, which treat every collision as resisting the flow. Tunnelling between modes gives 66% of it, or 0.75 W/(m K), which is left out of the shares of the heat above. In grains of 100 nm, whose walls scatter every phonon, it is 1.14 W/(m K), or 99% as much. Of the heat in those grains, tunnelling aside, half is carried below 185 cm⁻¹ and nine tenths below 646, and the lowest three branches carry 22%. With the bulk crystal's tunnelling, the conductivity within such a grain is 1.23 W/(m K) along a, 1.23 along b and 0.96 along c. Tunnelling isn't calculated again for the mean values without four-phonon scattering, with one isotope of each element and in grains, but is held at 0.75 W/(m K).", "By the fitted force constants, the lowest optical mode at Γ is 45 cm⁻¹, moving the atoms mostly perpendicular to c, with 93% of its kinetic energy on Pb; and the lowest mode of the waves that double the cell, at Z, is 33 cm⁻¹, moving the atoms mostly perpendicular to c, with 95% of its kinetic energy on Pb. Under 40 cm⁻¹ the fit can be off by tens of cm⁻¹, and can hide a weak instability.", "At 600 K its phonons are strongly damped. Heat then also shifts their frequencies, which is left out, and can change the value by a third or more.", "A separate calculation of its harmonic spectrum, by frozen waves, found no imaginary mode at its own wavevectors.", "The remaining notes are on the crystal's structure and ground state.", "The crystal's relaxation began in space group P1 with 10 atoms in the primitive cell, and ended within 0.03 Å of the higher symmetry of space group P4mm."]}, "run_times": {"this_property": ["Drawing of randomly displaced supercells: 2 s on 4 vCPUs (Intel Xeon).", "r²SCAN single point, 108 runs: from 14 s (30 atoms, 9 k-points) to 38 s (40 atoms, 12 k-points) on 4 vCPUs (AMD EPYC), summing to 46 min.", "r²SCAN single point, 24 runs (50 atoms): from 10 s (9 k-points) to 19 s (2×2×2 k-mesh) on 16 vCPUs (AMD EPYC), summing to 5.0 min.", "r²SCAN DFPT permittivity and Born charges with their ground state (10 atoms, 64 k-points, further k-points of its own for the field's response): 16 s on 16 vCPUs (AMD EPYC).", "phono3py and FourPhonon, phonon Boltzmann transport with three-phonon scattering and randomly sampled four-phonon processes, after a fit of force constants to given forces (10 atoms, 891 three-phonon q-points): 2.6 min on 16 vCPUs (Intel Xeon).", "Together these used 5.2 vCPU-hours."]}}